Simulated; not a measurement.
{"step": "Al(Me-amd)(CH3)2* → Al(CH3)2* + Me-amd*", "abbreviations": {"Me-amd": "N,N'-dimethylacetamidinate, C4H9N2"}, "face": "NiAl(110)", "about": "Part of a network of reactions for the thermal atomic layer deposition of NiAl on itself. The slab was cut from the crystal at rev-vdW-DF2's lattice (a = 2.881 Å), and is 6.2 Å thick, with its lowest 50% of atoms held and Al and Ni outermost. In rev-vdW-DF2 it had the lowest surface energy of 8 endings of 5 low-index faces that aren't polar, each in its smallest cell, at chemical potentials midway between those of the film's equilibria with its two neighbouring solids. In rev-vdW-DF2's tests of this slab with Cl, CO and an adatom, a finer k-mesh than the energies' moved an energy of adsorption by up to 0.02 eV (1.2%), a wider cell (where the site was the same) by 0.01 eV (1.1%), and more held layers by 0.04 eV (2.9%), where the percentages are of those energies' mean size.", "method": "Plane-wave PAW DFT in our DFT code. rev-vdW-DF2 made the structures and vibrations, from starts that learned potentials proposed, and r²SCAN+rVV10, optB88-vdW and RPBE are single points on those structures. optB88-vdW is close kin to rev-vdW-DF2, so their agreement shows little, and RPBE has no dispersion, so it binds large fragments too weakly. A star marks what is adsorbed. Each fragment is alone in its cell on a clean face, where a film that grows is crowded and rough. Energies are electronic, with no zero-point energy unless they say so. The slab is Al32Ni32, with its lowest 32 atoms held, in a cell of 0.94 nm² by 25 Å, with a dipole correction. Its k-mesh is 2×2 shifted for structures and 3×3 for energies, which are extrapolated from a Gaussian smearing of 0.2 eV. Each energy had a search for lower electronic states. rev-vdW-DF2's also tested for a magnet, and the other methods have spin only where it found one. Wavenumbers are with the slab held still, so by the reduced mass the stretch of a bond to one of its atoms is too low, by up to about half where that atom is much the lighter. Reactants and products are each at their lowest found, and apart, from runs that aren't among those timed here. Free molecules and solids were relaxed in rev-vdW-DF2 too, in cells and meshes of their own, and each method has one cutoff for them and the slab. Atoms count as bonded within 1.22 times the sum of their covalent radii plus 0.1 Å, and hollows of different stacking aren't told apart.", "search": "The learned potential PET-MAD began 32 scans, and refined the lowest, which it also tried at 24 other places. Another learned potential climbed from 32 copies of the lowest tops. DFT tried 3 of the lowest paths, and a lower one may exist. Moves between sites and conformers are taken to be faster than the step. One calculator jumped between all these structures, which is the likely cause of any warning on its trajectory's energy.", "known_errors": ["Against 15 barriers of small molecules on Ru, Rh, Ir and NiAl, derived from measurements (three are those of functionals that match molecular beams, one of them RPBE), the mean absolute error was 0.41 eV (46% of the mean size) in rev-vdW-DF2, 0.50 (55%) in r²SCAN+rVV10, 0.35 (39%) in optB88-vdW and 0.16 (18%) in RPBE. On average rev-vdW-DF2 put the 7 from the gas 0.56 eV (77%) too low, the 5 splittings on the surface 0.29 eV (31%) too low and the 3 recombinations 0.28 eV (22%) too high. In rev-vdW-DF2, 29 differences between them of over 0.2 eV (0.87 on average) were 58% off, and 86% had the right sign. So rev-vdW-DF2 missed our pass mark (0.2 eV and 25%, with differences under 50% off and 85% right in sign). RPBE met it. Trends between faces are barely tested. No measured case had a halogen, a precursor or a large ligand, or was on Mo or a silicide.", "In all 26 whole reactions that were checked against tabulated enthalpies (of metal halides, carbonyls and RuO₄), all four methods put the way from the gaseous precursor to the film too far uphill, by a mean 1.6 to 1.9 eV a molecule (47% to 57% of the mean size). Their spread doesn't show this error, and how it's shared among the steps is unknown.", "A random 162 steps were searched again on PET-MAD alone, about three times as hard and from another seed. In rev-vdW-DF2 its top was over 0.1 eV lower (about 14% of a typical barrier) in 24, and that much higher in 11. Only 10 of the lower ones were converged saddles that lead to the products, and those were at most 0.5 eV lower.", "As a test of the program alone, VASP made r²SCAN+rVV10 single points on the same structures for 1099 steps of smaller fragments without spin. Its barriers differed from our DFT code's by a mean 0.004 eV (0.6% of their mean size), and by at most 0.03."], "outcome": "The top is a saddle that was converged on DFT's forces, with a negative curvature along its mode. DFT relaxations from its two sides gave the structures before and after it. Those could stop at 0.05 eV/Å, so either may be a shelf and no true minimum.", "top_above_the_reactants_eV": {"rev-vdW-DF2": 0.32, "r²SCAN+rVV10": 0.29, "optB88-vdW": 0.37, "RPBE": 0.3, "range": "0.08 eV, 25% of their mean size (0.08 eV without RPBE)"}, "top_above_the_free_molecule_eV": {"rev-vdW-DF2": -1.05, "r²SCAN+rVV10": -1.25, "optB88-vdW": -1.11, "RPBE": 0.71, "range": "1.96 eV, 190% of their mean size (0.20 eV without RPBE)", "signs": "differ, but only by RPBE's"}, "reaction_energy_eV": {"rev-vdW-DF2": 0.18, "r²SCAN+rVV10": 0.17, "optB88-vdW": 0.22, "RPBE": -0.17, "range": "0.39 eV, 211% of their mean size (0.05 eV without RPBE)", "signs": "differ, but only by RPBE's"}, "rates": {"about": "By transition-state theory, at kT/h over the highest in free energy of the top and the two sides, with no tunnelling, diffusion or count of equivalent paths. Where two fragments meet, a constant is per site, and is to be multiplied by both coverages. The adsorbate's atoms vibrate harmonically on a rigid slab, with imaginary modes and those under 50 cm⁻¹ raised to that, which understates the entropy of what is loosely bound.", "°C": [200, 300, 400], "forward": {"rev-vdW-DF2_zero_point_change_to_the_top_eV": -0.04, "rev-vdW-DF2_prefactor_over_the_top_at_300_°C_per_s": "1.8e+13", "log10_rate_constant_per_s": {"rev-vdW-DF2": [10.2, 10.8, 11.2], "r²SCAN+rVV10": [10.5, 11.0, 11.4], "optB88-vdW": [9.7, 10.4, 10.8], "RPBE": [10.4, 10.9, 11.3], "range": [0.8, 0.6, 0.6], "range_without_RPBE": [0.8, 0.6, 0.6]}}, "backward": {"rev-vdW-DF2_zero_point_change_to_the_top_eV": 0.02, "rev-vdW-DF2_prefactor_over_the_top_at_300_°C_per_s": "9.8e+10", "log10_rate_constant_per_s": {"rev-vdW-DF2": [9.3, 9.6, 9.8], "r²SCAN+rVV10": [9.6, 9.8, 10.0], "optB88-vdW": [9.3, 9.6, 9.8], "RPBE": [5.8, 6.7, 7.3], "range": [3.8, 3.1, 2.7], "range_without_RPBE": [0.3, 0.2, 0.2]}}, "from_the_gas": {"about": "Of an ideal gas that is trapped at every collision, and then either leaves or takes this step, on 15 sites a nm².", "collisions_per_site_and_s_at_10_Pa": [6800.0, 6200.0, 5700.0], "log10_chance_per_collision": {"rev-vdW-DF2": [0.0, 0.0, -0.2], "r²SCAN+rVV10": [0.0, 0.0, 0.0], "optB88-vdW": [0.0, 0.0, -0.1], "RPBE": [-15.6, -14.1, -13.0], "range": [15.6, 14.1, 13.0], "range_without_RPBE": [0.0, 0.0, 0.2]}}}, "in_rev-vdW-DF2": {"apart": {"Al(Me-amd)(CH3)2*": "Al to 2 Al and 2 Ni; N to 1 Al (×2)", "Al(CH3)2*": "Al to 2 Al and 2 Ni", "Me-amd*": "N to 1 Al (×2)"}, "along_the_path": {"before": {"eV_against_the_top_on_the_structures_mesh": -0.13, "parting_Al1–N20_Å": 2.17, "bonded": "Al to 2 Al and 1 Ni; N to 1 Ni; N to 1 Al"}, "top": {"eV_against_the_top_on_the_structures_mesh": 0.0, "parting_Al1–N20_Å": 2.99, "bonded": "Al to 2 Al and 1 Ni; N to 1 Ni; N to 1 Al"}, "after": {"eV_against_the_top_on_the_structures_mesh": -0.1, "parting_Al1–N20_Å": 3.93, "bonded": "Al to 2 Al and 2 Ni; N to 1 Ni; N to 1 Al"}}, "at_the_top": {"bonds_to_the_slab_Å": {"Al1–Ni(s)": [2.38], "Al1–Al(s)": [2.95, 3.16], "N14–Ni(s)": [1.99], "N20–Al(s)": [1.95]}, "own_bonds_Å": {"Al1–C2": 1.99, "Al1–C6": 2.0, "C10–N14": 1.46, "N14–C15": 1.32, "C15–C16": 1.51, "C15–N20": 1.35, "N20–C21": 1.47}, "bader_charge_e": -0.2, "bader_charges_e": {"Al1": 2.01, "C2": -0.69, "C6": -0.7, "C10": 0.31, "N14": -1.11, "C15": 1.02, "C16": 0.01, "N20": -1.37, "C21": 0.31}, "work_function_eV": {"clean": 4.89, "with_it": 3.81}, "d_band_centre_of_the_bonded_atoms_when_clean_eV": -1.53, "largest_move_of_a_slab_atom_Å": 0.24, "wavenumbers_cm-1": "50i 49 56 77 95 101 107 121 124 135 152 155 165 191 208 231 235 250 270 305 368 453 528 543 550 562 589 618 629 631 711 809 958 1004 1024 1077 1089 1099 1123 1147 1155 1164 1341 1360 1373 1382 1387 1390 1399 1409 1411 1424 1433 1435 1449 1470 1513 2884 2888 2900 2903 2935 2940 2950 2964 2967 2977 2990 2995 2998 3018 3064", "structure_Å": "Al1 0.00 0.00 2.09; C2 -1.53 0.22 3.34; H3 -1.75 1.30 3.44; H4 -2.46 -0.26 3.01; H5 -1.27 -0.16 4.35; C6 1.71 0.17 3.10; H7 1.85 1.26 3.28; H8 1.61 -0.31 4.08; H9 2.65 -0.18 2.63; C10 3.88 -2.80 2.79; H11 4.44 -3.75 2.83; H12 4.52 -2.06 2.28; H13 3.74 -2.42 3.81; N14 2.63 -2.92 2.04; C15 1.52 -3.12 2.74; C16 1.55 -3.53 4.19; H17 0.78 -4.29 4.38; H18 2.52 -3.95 4.47; H19 1.34 -2.67 4.86; N20 0.32 -2.97 2.13; C21 -0.90 -3.26 2.90; H22 -0.92 -2.74 3.86; H23 -1.03 -4.35 3.07; H24 -1.77 -2.92 2.30; Al(s) -1.46 1.86 -0.01; Al(s) 1.95 -0.49 -0.08; Ni(s) -0.56 -0.44 -0.18; Ni(s) 2.72 -2.84 0.06; Al(s) 0.19 -2.83 0.20"}}, "notes": ["In RPBE the reactant lies above the free molecule at this structure, so that method's rates here mean little.", "No barrier was sought between the gas and its adsorbed state."], "run_times": ["a search for a fragment's poses with the learned potential PET-MAD (88 atoms): 802 s on 16 vCPUs (AMD EPYC).", "a search for a step's saddles with the learned potential PET-MAD (88 atoms): 1,205 s on 16 vCPUs (AMD EPYC).", "rev-vdW-DF2 search for a saddle and its ends in our DFT code, with the learned potential PET-MAD choosing the steps (88 atoms): 936 s on 16 vCPUs (AMD EPYC).", "rev-vdW-DF2 relaxation of a slab in our DFT code (64 atoms): 23 s on 16 vCPUs (AMD EPYC).", "rev-vdW-DF2 single point on a slab in our DFT code, with a search for lower electronic states, 3 runs (64 to 88 atoms): 12 to 284 s each on 16 vCPUs (AMD EPYC, Intel Xeon).", "r²SCAN+rVV10 single point on a slab in our DFT code, with a search for lower electronic states, 2 runs (64 to 88 atoms): 68 to 170 s each on 16 vCPUs (AMD EPYC).", "optB88-vdW single point on a slab in our DFT code, with a search for lower electronic states, 2 runs (64 to 88 atoms): 25 to 52 s each on 16 vCPUs (AMD EPYC).", "RPBE single point on a slab in our DFT code, with a search for lower electronic states, 2 runs (64 to 88 atoms): 17 to 30 s each on 16 vCPUs (AMD EPYC).", "searches for saddles and their ends with a learned potential, and not DFT (88 atoms): 23 s on one shared H100.", "rev-vdW-DF2 force constants of an adsorbate by finite differences in our DFT code, 4 runs (88 atoms): 531 to 667 s each on 16 vCPUs (AMD EPYC, Intel Xeon)."]}